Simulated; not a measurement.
{"formula": "Sc3Co2", "space_group": "P-3m1", "property": "relaxed structure and formation energy", "method": {"name": "r²SCAN", "program": "dft", "known_error": "On magnetic metals in our tests, it missed measured formation enthalpies by 0.08 eV per atom and volumes by 2% on average. Its competing phases and elements may have used any of our builds. Put on one zero, their energies agreed within 0.13 meV per atom in nine of ten, but about one magnetic run in fifty ended in another state."}, "notes": ["A learned potential took the relaxation's first steps, and DFT finished it. No distortion of lower symmetry was looked for, except any that an order of spins or orbitals brings, so the crystal may be unstable against one.", "The hull is built from a list of measured and predicted phases of these elements, in the same method. Most of those were relaxed by a learned potential and then loosely by DFT, which in a few left the potential's cell as it was.", "In our tests the cohesive energies of 22 transition metals missed by 0.4 eV per atom on average, and a compound carries its elements' errors in proportion.", "The states at the Fermi level are averaged over about 0.1 eV.", "A label such as Sc1 counts that element's sites, in the structure's order.", "The formation energy is relative to hcp Sc (ferromagnetic in r²SCAN, unlike the real metal; the moments lower that metal by about 40 meV per Sc atom) and ferromagnetic fcc Co (lower in r²SCAN than its usual form).", "r²SCAN puts the magnetic metals Cr, Fe and Co too low in energy beside many of their compounds, so one that has been made can seem unstable, most of all where that element is among its competing phases. In our tests, the formation energies of CoSb, Co₂P, Zr₂Co, HfCo₂, FeGe, FeSi and Cr₃Si lay about 0.1 to 0.2 eV per atom above measured ones, but those of Pt's alloys with Cr or Fe (CrPt₃, FePt, FePt₃ and Fe₃Pt) lay about as far below.", "r²SCAN can give a metal moments that are too large, or that the real one lacks, and can choose the wrong order."], "caution": "Some of these results are doubtful; see the notes after them.", "structure": {"cell": {"a": 4.378, "c": 5.385}, "sites": [["Sc", "1a", 0, 0, 0], ["Sc", "2d", "1/3", "2/3", 0.337], ["Co", "2d", "1/3", "2/3", 0.8502]], "relaxed_in": "r²SCAN", "before_relaxation": {"source": "a calculated one from the Alexandria database", "space_group": "P-3m1", "cell": {"a": 4.354, "c": 5.45}, "sites": [["Sc", "1a", 0, 0, 0], ["Sc", "2d", "1/3", "2/3", 0.336], ["Co", "2d", "1/3", "2/3", 0.8476]]}}, "values": {"formation_energy_eV_per_atom": -0.084, "energy_above_hull_meV_per_atom": 153, "cohesive_energy_eV_per_atom": 4.39, "band_gap_eV": 0.0, "states_at_fermi_level_per_eV_per_atom": 0.65, "unenhanced_sommerfeld_coefficient_mJ_per_K2_per_mol_of_atoms": 1.52, "density_g_per_cm3": 4.7, "volume_Å3_per_atom": 17.87, "magnetic_order": "antiferromagnetic", "kind_of_order_is_decided_in_this_method": true, "net_moment_μB_per_formula_unit": 0.0, "dimensions_of_bonding": 3, "is_polar": false, "nearest_neighbours_Å": {"Sc–Co": 2.62}, "neighbours": {"Sc1": "6 Co at 2.65 Å and 6 Sc at 3.11 Å", "Sc2": "5 Co (1 at 2.62, 3 at 2.72 and 1 at 2.76 Å) and 6 Sc (3 at 3.08 and 3 at 3.11 Å)", "Co": "8 Sc at 2.62 to 2.76 Å and 3 Co at 3.00 Å"}, "lowest_mixture_of_other_formulas": [{"formula": "ScCo", "space_group": "Pm-3m", "share_of_atoms": 0.8, "formation_energy_eV_per_atom": -0.295, "structure_is_from": "the Materials Project"}, {"formula": "Sc", "share_of_atoms": 0.2}], "energy_above_that_mixture_meV_per_atom": 153}, "notes_on_the_results": {"notes": ["Another structure of this formula, one built by analogy in space group Pnnm, lies 40 meV per atom below the crystal. That structure has a formation energy of −0.123 eV per atom and 18.0 Å³ per atom, and is listed with 20 atoms in its primitive cell. On its own mesh of k-points, that structure's gap is zero in r²SCAN.", "In its magnetic order, a distortion strains the crystal by up to 0.6%, which is averaged out in the structure that is given."]}, "run_times": {"relaxation_and_ground_state": ["The learned potential PET-OMat, first guess at the structure, which DFT may not use (5 atoms): 13 s on 4 vCPUs (AMD EPYC).", "r²SCAN single point, 10 runs: from 7 s (5 atoms, 486 k-points, light settings) to 28 s (10 atoms, 243 k-points, spin-polarised, light settings) on 4 vCPUs (Intel Xeon), summing to 2.6 min.", "r²SCAN single point, 5 runs (10 atoms, spin-polarised): from 10 s (432 k-points, light settings) to 48 s (576 k-points) on 16 vCPUs, summing to 1.9 min.", "r²SCAN relaxation (5 atoms, 525 k-points, 5 steps): 14 s on 4 vCPUs (Intel Xeon).", "r²SCAN relaxation, 3 runs (spin-polarised): from 10 s (5 atoms, 525 k-points, 7 steps) to 46 s (10 atoms, 240 k-points, 6 steps) on 16 vCPUs, summing to 76 s.", "r²SCAN single point with band energies (10 atoms, 576 k-points, bands at 314 k-points, spin-polarised): 78 s on 16 vCPUs (Intel Xeon).", "Together these used 85 vCPU-minutes."]}}